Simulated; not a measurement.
{"formula": "Fe2TaSn", "space_group": "Fm-3m", "property": "magnetocrystalline anisotropy and orbital moments", "method": {"name": "r²SCAN with spin–orbit coupling, in the projected form, by second variation, summed by tetrahedra", "program": "dft", "known_error": "On 20 ferromagnetic metals in our tests, given their measured structures and orders, it had the measured easy direction for 16 and the anisotropy constant within a factor of two for 10, but another order can reverse its sign. r²SCAN has no unique form for spins that can tilt. On 60 random magnets with small cells, in the DFT code but with smearing, older PAW data and coarser k-meshes, the spin–orbit part in its multicollinear form, which we trust less, differed from the projected form's by a median of 21%, and had the other sign for 6. In the projected form, second variation came within 10% of self-consistent runs for 56 of the 58 of those that had both."}, "notes": ["With so heavy an element, second variation can be a third off a self-consistent result.", "The anisotropy is for 0 K, and includes the dipolar energy. We haven't tested the orbital moments against measurements.", "The remaining notes are on the crystal's structure and ground state.", "r²SCAN puts the magnetic metals Cr, Fe and Co too low in energy beside many of their compounds, so one that has been made can seem unstable, most of all where that element is among its competing phases. r²SCAN puts grey tin, the reference for Sn, about 0.1 eV per atom too far below white tin, the metal (against the real difference in Mehl et al., arXiv:2010.07168). So a metal's formation energy can be about 0.1 eV too high for each Sn atom, as our fit to measured intermetallics also finds, with a wide scatter. That changes its energy above the hull only where elemental Sn is a competing phase.", "r²SCAN can give a metal moments that are too large, or that the real one lacks, and can choose the wrong order."], "caution": "The crystal's structure or ground state is in some doubt; see the notes after the results.", "values": {"anisotropy_constant_MJ_per_m3": -0.58, "anisotropy_energy_meV_per_magnetic_atom": -0.11, "easy_plane_at_right_angles_to": "c", "direction_is_clear_of_the_k_point_error": true, "orbital_moments_μB": {"spins along c": {"Fe": 0.076}, "spins along a": {"Fe": 0.069}}}, "structure": {"cell": {"a": 6.17}, "sites": [["Fe", "8c", 0.25, 0.25, 0.25], ["Ta", "4a", 0, 0, 0], ["Sn", "4b", 0.5, 0.5, 0.5]], "relaxed_in": "r²SCAN", "starting_structure": "a calculated one from the Alexandria database"}, "ground_state": {"method": "r²SCAN", "program": "dft", "energy_above_hull_meV_per_atom": 51, "magnetic_order": "antiferromagnetic"}, "notes_on_the_results": {"notes": ["In the calculated order, spins are opposed in 1/3 of the Fe–Fe pairs at 3.08 Å and in 2/3 at 4.36 Å. The real crystal's pattern can be another.", "Spin–orbit coupling is added to the collinear state by second variation. In r²SCAN the spin moments within atomic spheres are Fe ±1.93 μB.", "The spins lie in the plane at right angles to c. Along c they cost 0.107 meV per magnetic atom more, so K = −0.58 MJ/m³, to within about 0.05 from the k-points and how they are summed. The order has less symmetry than the crystal, and this is for the domain whose spins are reversed by the shortest step along [011] and kept by that along [110].", "In meV per magnetic atom, the energy along a less that along c is made of −0.067 from spin–orbit coupling in second variation with smearing, −0.001 from removing the smearing and −0.038 from the dipolar fields between the atoms (without a sample's shape). Half the change in each element's spin–orbit energy is Fe −0.031, Ta −0.148, Sn +0.102. That splits what two elements cause together equally between them, and would add up to the first part if second order were exact.", "Orbital moments are means over a site's atoms, projected on orthogonalised (Löwdin) atomic orbitals, in second variation, and positive where parallel to the atom's spin.", "The dipolar part is summed over the spin density of the run without spin–orbit coupling. It leaves out each atom's field on itself, taking an atom to be all the points that lie nearest to it. With touching spheres as the atoms, it would be −0.037 meV per magnetic atom, in place of −0.038.", "In its projected form, r²SCAN sees the spin density only along the direction that is being tested, so a tilt of the spins away from that direction has no exchange field.", "The finest k-mesh has 11,664 points. The directions' energies are summed on it by tetrahedra, which have no smearing but converge more slowly with the k-mesh. The density, the spin and orbital moments and the elements' shares have a Gaussian smearing of 0.1 eV. The PAW data and the cutoff, of 561 eV, are the defaults of the DFT code.", "The remaining notes are on the crystal's structure and ground state.", "In its magnetic order, a distortion strains the crystal by up to 1.9%, which is averaged out in the structure that is given."]}, "run_times": {"this_property": ["r²SCAN single point (8 atoms, 432 k-points, spin-polarised): 35 s on 4 vCPUs (Intel Xeon).", "NumPy and SciPy, dipolar sum over the spin density: 5 s on 4 vCPUs (Intel Xeon).", "r²SCAN single point with force-theorem magnetic anisotropy, continued from the converged state, 2 runs (8 atoms, 432 k-points, spin-polarised): 4.3 min (3,456-point k-mesh for the non-self-consistent bands) and 10 min (11,664-point k-mesh for the non-self-consistent bands) on 4 vCPUs (Intel Xeon).", "Together these used 61 vCPU-minutes."]}}